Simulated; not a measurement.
{"formula": "KBeCrS3", "space_group": "Cmcm", "property": "electric field gradients and quadrupole couplings", "method": {"name": "r²SCAN", "program": "dft", "known_error": "In our tests on 74 crystals, none a known magnet or with a U, 83 quadrupole couplings lay typically 10% from the measured ones, but small ones can be far off, and in four salts with nearly degenerate d orbitals Fe's Mössbauer splittings were mostly 1.6 to 3 times too large."}, "notes": ["The gradients are for atoms at rest. Vzz is the tensor's principal value of largest size. A coupling is the size of eQVzz/h, for the isotope's tabulated quadrupole moment Q (Stone, IAEA, INDC(NDS)-0833, 2021). A site's number counts its element's sites in the structure's order.", "The gradients are those of the magnetic state, whose order, uneven filling of the orbitals or slight distortion can give a site a gradient or an asymmetry that the structure's symmetry forbids. Where it makes a site's atoms differ, the largest is given. An NQR line leaves out the hyperfine field of that order, which would split it.", "The remaining notes are on the crystal's structure and ground state.", "r²SCAN can choose the wrong magnetic order, or give one to a crystal that really has none."], "caution": "Some of these results are doubtful; see the notes after them.", "structure": {"cell": {"a": 3.561, "b": 14.018, "c": 9.373}, "sites": [["K", "4c", 0, 0.2574, 0.25], ["Be", "4c", 0, 0.5347, 0.25], ["Cr", "4a", 0, 0, 0], ["S", "4c", 0, 0.9455, 0.25], ["S", "8f", 0, 0.3894, 0.5602]], "relaxed_in": "r²SCAN", "starting_structure": "a calculated one from the Open Quantum Materials Database"}, "values": {"sites": {"K": {"Vzz_1e21_V_per_m2": 1.53, "asymmetry": 0.84, "Vzz_axis": "along a (towards a neighbouring K)", "isotope": "39K", "quadrupole_coupling_size_MHz": 2.24, "highest_NQR_line_MHz": 1.24}, "Be": {"Vzz_1e21_V_per_m2": -0.24, "asymmetry": 0.66, "isotope": "9Be", "quadrupole_coupling_size_MHz": 0.312, "highest_NQR_line_MHz": 0.167}, "Cr": {"Vzz_1e21_V_per_m2": 3.6, "asymmetry": 0.32, "isotope": "53Cr", "quadrupole_coupling_size_MHz": 13.1, "highest_NQR_line_MHz": 6.65}, "S1": {"Vzz_1e21_V_per_m2": 4.91, "asymmetry": 0.85, "isotope": "33S", "quadrupole_coupling_size_MHz": 8.24, "highest_NQR_line_MHz": 4.59}, "S2": {"Vzz_1e21_V_per_m2": 2.17, "asymmetry": 0.65, "isotope": "33S", "quadrupole_coupling_size_MHz": 3.64, "highest_NQR_line_MHz": 1.95}}}, "ground_state": {"method": "r²SCAN", "program": "dft", "energy_above_hull_meV_per_atom": 0, "magnetic_order": "antiferromagnetic"}, "notes_on_the_results": {"notes": ["Where the asymmetry is near 1, Vzz's sign and axis say little.", "The remaining notes are on the crystal's structure and ground state.", "Without a U, the gap in r²SCAN of a compound with moments on an open d shell can be several times too narrow."]}, "run_times": {"this_property": ["r²SCAN single point with electric field gradients (12 atoms, 180 k-points, spin-polarised): 30 s on 16 vCPUs (Intel Xeon)."]}}